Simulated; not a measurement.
{"molecule": "NbO(NH2)", "what": "How amidooxoniobium ionises, takes up an electron and breaks into ions, in the gas", "formula": "H2NNbO", "ligands": {"NH2": "amido"}, "about": "Each species is calculated as one molecule in vacuum, in its lowest form found. Molecules are chosen to fill series, and some have never been made.", "series": ["The ions of MO(NH2), in the gas", "The ions of Nb(O)X, in the gas", "The ions of NbO(NH2)ₙ, in the gas", "Ions by the loss of O from MO(NH2), in the gas", "Ions by the loss of O from Nb(O)X, in the gas", "Ions by the loss of O from NbO(NH2)ₙ, in the gas", "Ions by the loss of NH2 from MO(NH2), in the gas", "Ions by the loss of X from Nb(O)X, in the gas", "Ions by the loss of NH2 from NbO(NH2)ₙ, in the gas"], "method": {"program": "PySCF 2.15.1, with density fitting. Our own code converges most of its orbitals, by direct minimisation, moves the atoms, and does some of its sums in a faster order.", "structures": "Relaxed in ωB97X-D3(BJ) and def2-TZVP (def2-SVP on C and H past 12 atoms), with core potentials beyond Kr, and with diffuse s and p functions for an anion. Differences of its forces gave the harmonic vibrations. Hirshfeld's charges and spins rest on spherical, spin-restricted Hartree–Fock atoms in their ground configurations, with fractional fillings.", "search": "A neutral's shapes, conformers and spins were searched with the learned potential OrbMol-v2, and then with DFT. Each ion was relaxed in its likely spins, first in def2-SVP, from the neutral's structure, from forms that the potential proposed and, with up to 8 atoms, from stretched and bent ones. It's the lowest form that any start reached, even if its bonds changed. Other isomers weren't searched for, and may lie lower.", "energies": "Differences of single points on those structures, with all electrons and scalar relativity (X2C), in x2c-TZVPPall with diffuse s, p and d functions (on H, x2c-TZVPall with a diffuse s). Each electronic state is the lowest found in ωB97X-D3(BJ), and the other methods start from it. Open shells are unrestricted, and so is a singlet where that was found to lower it. The main method is ωB97M-V, whose VV10 term is added after convergence, and B2GP-PLYP is a double hybrid. Each species has the spin that is lowest in ωB97M-V, unless all three other functionals put another lower. PBE0, and r²SCAN more so, tend to spread a hole or an extra electron too widely, which makes such ions too stable. An anion counts only if it holds its electron, in ωB97M-V and at its own structure, since the energy of one that doesn't depends on the basis.", "CCSD(T)": "On BHandHLYP's determinant of the same state, in x2c-QZVPPall with diffuse s to f functions (on H, x2c-TZVPPall with diffuse s and p). The empty orbitals are cut to the natural ones with fillings over about 10⁻⁴, and MP2 adds the rest. The valence is correlated, with the outer core of groups 1 to 12 and the filled d shell of groups 13 and 14. It isn't extrapolated to a complete basis.", "shared_terms": "Every method's value includes the same spin–orbit shift, from two-component X2C with Boettger's screening, in a split-valence basis, with 30% exact and 70% non-collinear Slater exchange, whose spin part is scaled where a transition metal's spin would otherwise change. In tests that scaling itself lowered a state by up to 0.14 eV (2% of an ionisation energy), and which states had it isn't recorded. The shift can also miss much of a degenerate level's lowering, which matters most in small radicals of heavy metals. Adiabatic values and thresholds are for 0 K, with the same unscaled zero-point energies. Vertical ones have none. An affinity is positive where the anion lies below the neutral.", "neutrals_whose_search_was_refined_in_PBE0-D3(BJ)_in_dft": ["NH2"]}, "checks_against_measurements": ["On 24 measured vertical ionisation energies of transition metals' compounds (d⁰ and d¹⁰ halides and oxides, metallocenes and two carbonyls), ωB97M-V is off by a mean of 0.22 eV (2.3%), which passes the limit of 5% that was set beforehand, as do its trends. It had no case like this one, so this counts as unchecked.", "On 23 measured adiabatic ionisation energies of transition metals' compounds (small oxides, carbonyls, Cp compounds and three monofluorides), ωB97M-V is off by a mean of 0.22 eV (2.9%), which passes the limit of 5% that was set beforehand, as do its trends. It had no case like this one, so this counts as unchecked.", "On 36 measured adiabatic electron affinities of transition metals' compounds (mostly oxides and carbonyls, with only two halides), ωB97M-V is off by a mean of 0.20 eV (9.8%), which passes the limit of 12% that was set beforehand, as do its trends. It had no case like this one, so this counts as unchecked.", "On 14 measured vertical detachment energies (two thirds of them of metal halides' closed-shell anions), ωB97M-V is off by a mean of 0.13 eV (2.7%), but that is too few to judge. It gave no value for 1 more. Its mean signed error is -2.0%, and its largest is 0.22 eV. Its differences between related molecules are 17% off, and 5 of the 5 that are clearly not zero have the right sign. The other methods' mean errors are PBE0-D3(BJ) 11.1% on 14, r²SCAN-D4 15.0% on 14, B2GP-PLYP-D3(BJ) 5.4% on 14, CCSD(T) 1.2% on 14.", "On 16 measured thresholds of dissociative ionisation (of halomethanes, three hydrides and three carbonyls), ωB97M-V is off by a mean of 0.25 eV (2.1%), which passes the limit of 3% that was set beforehand, as do its trends. It had no case like this one, so this counts as unchecked.", "Vertical affinities and the other thresholds have no check of their own."], "check_of_the_search": "120 of these molecules, of up to 25 atoms, were drawn at random and calculated again from other starts, with twice the search. Of 63 main-group ones, 59 kept their ionisation energies and adiabatic affinity within 0.05 eV (about 0.5% of an ionisation energy), and in 1 a value changed by over 0.2 eV or only one search found the ion. Of 57 with a transition metal, 54 kept their ionisation energies and adiabatic affinity within 0.05 eV (about 0.5% of an ionisation energy), and in none a value changed by over 0.2 eV or only one search found the ion.", "check_in_a_second_code": "Psi4 1.11 repeated ωB97M-V's single points for 56 small molecules drawn at random, from its own first guess and with no search for the electronic state. Of 99 adiabatic ionisation energies and affinities, 88 agree within 0.02 eV (about 0.2% of an ionisation energy, or 1% of an affinity), and 9 differ by over 0.1 eV. In 8 of those Psi4's total energies are the higher, as they would be if it stopped in a higher state. The median difference is 0.3 meV. ", "doubts": ["Some of these results are doubtful; see the notes after them."], "ionisation": {"vertical_ionisation_energy": {"eV": {"ωB97M-V": 7.06, "PBE0-D3(BJ)": 7.12, "r²SCAN-D4": 7.09, "B2GP-PLYP-D3(BJ)": 6.95, "CCSD(T)": 7.0}, "agreement": "They agree on its sign, and span 0.17 eV (2% of ωB97M-V's).", "of_which_eV": {"spin–orbit": 0.01}}, "adiabatic_ionisation_energy": {"eV": {"ωB97M-V": 6.83, "PBE0-D3(BJ)": 6.87, "r²SCAN-D4": 6.85, "B2GP-PLYP-D3(BJ)": 6.73, "CCSD(T)": 6.77}, "agreement": "They agree on its sign, and span 0.14 eV (2% of ωB97M-V's).", "of_which_eV": {"zero-point": 0.03, "spin–orbit": 0.01}}, "the_ion's_relaxation_from_the_neutral's_structure_in_ωB97M-V_eV": -0.26, "the_orbital_that_is_emptied_in_ωB97M-V": {"percent_on": {"Nb 4d": 54, "Nb 5s": 26, "O 2p": 6, "N 2p": 5, "beyond the free atoms' filled and partly filled shells": 9}, "rms_radius_Å": 1.6, "without_that_electron_it_is_a": "doublet"}}, "attachment": {"vertical_electron_affinity": {"eV": {"ωB97M-V": 0.87, "PBE0-D3(BJ)": 0.78, "r²SCAN-D4": 0.75, "B2GP-PLYP-D3(BJ)": 0.76, "CCSD(T)": 0.97}, "agreement": "They agree on its sign, and span 0.22 eV (25% of ωB97M-V's).", "of_which_eV": {"spin–orbit": 0.01}}, "adiabatic_electron_affinity": {"eV": {"ωB97M-V": 0.99, "PBE0-D3(BJ)": 1.0, "r²SCAN-D4": 0.97, "B2GP-PLYP-D3(BJ)": 0.9, "CCSD(T)": 1.04}, "agreement": "They agree on its sign, and span 0.14 eV (14% of ωB97M-V's).", "of_which_eV": {"zero-point": 0.04, "spin–orbit": -0.01}}, "anion's_vertical_detachment_energy": {"eV": {"ωB97M-V": 1.14, "PBE0-D3(BJ)": 1.21, "r²SCAN-D4": 1.16, "B2GP-PLYP-D3(BJ)": 1.06, "CCSD(T)": 1.2}, "agreement": "They agree on its sign, and span 0.15 eV (13% of ωB97M-V's).", "of_which_eV": {"spin–orbit": -0.02}}, "the_ion's_relaxation_from_the_neutral's_structure_in_ωB97M-V_eV": -0.1, "the_extra_electron's_orbital_in_the_relaxed_anion_in_ωB97M-V": {"percent_on": {"Nb 4d": 51, "Nb 5s": 26, "O 2p": 5, "beyond the free atoms' filled and partly filled shells": 15}, "rms_radius_Å": 1.9, "without_that_electron_it_is_a": "triplet"}}, "breaking": {"a_threshold_is": "The least energy that an electron has to bring, for two parts at rest in their lowest forms. An ion can appear later than that, since no barrier or rate of breaking is calculated, and attachment happens only at the molecule's resonances, which aren't calculated either. A negative threshold means that the step gives out energy. To break a bond into neutrals or an ion pair, an electron usually has to excite the molecule first, which can take several eV more than the energy given. Only the breaks that are listed were calculated, and another, such as one within a ligand or the loss of H2 or HX, may need less.", "breaks": [{"parts": [{"species": "Nb(NH2)", "name": "amidoniobium", "spins": {"Nb(NH2)": "quintet", "Nb(NH2)⁺": "quartet", "Nb(NH2)⁻": "quartet"}, "in_ωB97M-V_eV": {"adiabatic ionisation energy": 6.45, "adiabatic electron affinity": 0.58}}, {"species": "O", "name": "oxygen atom", "spins": {"O": "triplet", "O⁺": "quartet", "O⁻": "doublet"}, "in_ωB97M-V_eV": {"adiabatic ionisation energy": 13.79, "adiabatic electron affinity": 1.47}}], "thresholds": [{"bond dissociation energy at 0 K": "NbO(NH2) → Nb(NH2) + O", "eV": {"ωB97M-V": 7.21, "PBE0-D3(BJ)": 7.04, "r²SCAN-D4": 7.32, "B2GP-PLYP-D3(BJ)": 7.53, "CCSD(T)": 7.46}, "agreement": "They agree on its sign, and span 0.49 eV (7% of ωB97M-V's).", "of_which_eV": {"zero-point": -0.1, "spin–orbit": 0.01}}, {"dissociative ionisation": "e⁻ + NbO(NH2) → Nb(NH2)⁺ + O + 2 e⁻", "eV": {"ωB97M-V": 13.65, "PBE0-D3(BJ)": 13.68, "r²SCAN-D4": 14.07, "B2GP-PLYP-D3(BJ)": 14.04, "CCSD(T)": 14.08}, "agreement": "They agree on its sign, and span 0.43 eV (3% of ωB97M-V's).", "of_which_eV": {"zero-point": -0.09, "spin–orbit": 0.0}, "dissociation_energy_of_NbO(NH2)⁺_into_these_in_ωB97M-V_eV": 6.82}, {"dissociative ionisation": "e⁻ + NbO(NH2) → Nb(NH2) + O⁺ + 2 e⁻", "eV": {"ωB97M-V": 20.99, "PBE0-D3(BJ)": 20.87, "r²SCAN-D4": 21.01, "B2GP-PLYP-D3(BJ)": 21.18, "CCSD(T)": 20.96}, "agreement": "They agree on its sign, and span 0.31 eV (1% of ωB97M-V's).", "of_which_eV": {"zero-point": -0.1, "spin–orbit": 0.01}, "dissociation_energy_of_NbO(NH2)⁺_into_these_in_ωB97M-V_eV": 14.16}, {"dissociative attachment": "e⁻ + NbO(NH2) → Nb(NH2)⁻ + O", "eV": {"ωB97M-V": 6.63, "PBE0-D3(BJ)": 6.65, "r²SCAN-D4": 6.96, "B2GP-PLYP-D3(BJ)": 7.02, "CCSD(T)": 6.73}, "agreement": "They agree on its sign, and span 0.39 eV (6% of ωB97M-V's).", "of_which_eV": {"zero-point": -0.12, "spin–orbit": 0.01}, "dissociation_energy_of_NbO(NH2)⁻_into_these_in_ωB97M-V_eV": 7.61}, {"dissociative attachment": "e⁻ + NbO(NH2) → Nb(NH2) + O⁻", "eV": {"ωB97M-V": 5.74, "PBE0-D3(BJ)": 5.67, "r²SCAN-D4": 5.83, "B2GP-PLYP-D3(BJ)": 6.15, "CCSD(T)": 6.07}, "agreement": "They agree on its sign, and span 0.48 eV (8% of ωB97M-V's).", "of_which_eV": {"zero-point": -0.1, "spin–orbit": 0.01}, "dissociation_energy_of_NbO(NH2)⁻_into_these_in_ωB97M-V_eV": 6.73}, {"ion pair": "e⁻ + NbO(NH2) → Nb(NH2)⁺ + O⁻ + e⁻", "eV": {"ωB97M-V": 12.18, "PBE0-D3(BJ)": 12.31, "r²SCAN-D4": 12.58, "B2GP-PLYP-D3(BJ)": 12.66, "CCSD(T)": 12.69}, "agreement": "They agree on its sign, and span 0.51 eV (4% of ωB97M-V's).", "of_which_eV": {"zero-point": -0.09, "spin–orbit": 0.0}}]}, {"parts": [{"species": "NbO", "name": "niobium monoxide", "spins": {"NbO": "quartet", "NbO⁺": "triplet", "NbO⁻": "triplet"}, "in_ωB97M-V_eV": {"adiabatic ionisation energy": 6.98, "adiabatic electron affinity": 1.16}}, {"species": "NH2", "name": "amino radical", "spins": {"NH2": "doublet", "NH2⁺": "triplet", "NH2⁻": "singlet"}, "in_ωB97M-V_eV": {"adiabatic ionisation energy": 11.11, "adiabatic electron affinity": 0.67}}], "thresholds": [{"bond dissociation energy at 0 K": "NbO(NH2) → NbO + NH2", "eV": {"ωB97M-V": 3.67, "PBE0-D3(BJ)": 3.51, "r²SCAN-D4": 3.55, "B2GP-PLYP-D3(BJ)": 3.64, "CCSD(T)": 3.63}, "agreement": "They agree on its sign, and span 0.16 eV (4% of ωB97M-V's).", "of_which_eV": {"zero-point": -0.16, "spin–orbit": 0.01}}, {"dissociative ionisation": "e⁻ + NbO(NH2) → NbO⁺ + NH2 + 2 e⁻", "eV": {"ωB97M-V": 10.64, "PBE0-D3(BJ)": 10.77, "r²SCAN-D4": 11.02, "B2GP-PLYP-D3(BJ)": 10.75, "CCSD(T)": 10.81}, "agreement": "They agree on its sign, and span 0.38 eV (4% of ωB97M-V's).", "of_which_eV": {"zero-point": -0.15, "spin–orbit": 0.01}, "dissociation_energy_of_NbO(NH2)⁺_into_these_in_ωB97M-V_eV": 3.81}, {"dissociative ionisation": "e⁻ + NbO(NH2) → NbO + NH2⁺ + 2 e⁻", "eV": {"ωB97M-V": 14.78, "PBE0-D3(BJ)": 14.6, "r²SCAN-D4": 14.64, "B2GP-PLYP-D3(BJ)": 14.72, "CCSD(T)": 14.75}, "agreement": "They agree on its sign, and span 0.18 eV (1% of ωB97M-V's).", "of_which_eV": {"zero-point": -0.22, "spin–orbit": 0.01}, "dissociation_energy_of_NbO(NH2)⁺_into_these_in_ωB97M-V_eV": 7.94}, {"dissociative attachment": "e⁻ + NbO(NH2) → NbO⁻ + NH2", "eV": {"ωB97M-V": 2.51, "PBE0-D3(BJ)": 2.58, "r²SCAN-D4": 2.68, "B2GP-PLYP-D3(BJ)": 2.62, "CCSD(T)": 2.37}, "agreement": "They agree on its sign, and span 0.31 eV (12% of ωB97M-V's).", "of_which_eV": {"zero-point": -0.16, "spin–orbit": 0.01}, "dissociation_energy_of_NbO(NH2)⁻_into_these_in_ωB97M-V_eV": 3.5}, {"dissociative attachment": "e⁻ + NbO(NH2) → NbO + NH2⁻", "eV": {"ωB97M-V": 3.0, "PBE0-D3(BJ)": 2.97, "r²SCAN-D4": 3.02, "B2GP-PLYP-D3(BJ)": 3.0, "CCSD(T)": 2.91}, "agreement": "They agree on its sign, and span 0.11 eV (4% of ωB97M-V's).", "of_which_eV": {"zero-point": -0.17, "spin–orbit": 0.01}, "dissociation_energy_of_NbO(NH2)⁻_into_these_in_ωB97M-V_eV": 3.98}, {"ion pair": "e⁻ + NbO(NH2) → NbO⁺ + NH2⁻ + e⁻", "eV": {"ωB97M-V": 9.97, "PBE0-D3(BJ)": 10.23, "r²SCAN-D4": 10.49, "B2GP-PLYP-D3(BJ)": 10.11, "CCSD(T)": 10.09}, "agreement": "They agree on its sign, and span 0.52 eV (5% of ωB97M-V's).", "of_which_eV": {"zero-point": -0.16, "spin–orbit": 0.01}}]}], "notes": ["In ωB97M-V the lowest dissociative ionisation here is e⁻ + NbO(NH2) → NbO⁺ + NH2 + 2 e⁻, at 10.64 eV. It's the lowest in the other methods too.", "In ωB97M-V the lowest dissociative attachment here is e⁻ + NbO(NH2) → NbO⁻ + NH2, at 2.51 eV. It's the lowest in the other methods too."]}, "structures": [{"species": "NbO(NH2)", "spin": "triplet", "⟨S²⟩_in_ωB97M-V": 2.01, "spins_relaxed": ["singlet", "triplet"], "electronic_energies_of_other_low_spins_over_this_one_eV": {"singlet": {"ωB97M-V": 0.18, "PBE0-D3(BJ)": 0.23, "r²SCAN-D4": 0.18, "B2GP-PLYP-D3(BJ)": 0.17, "note": "This is a mixture of spins (⟨S²⟩ is 0.89 in ωB97M-V), so the pure singlet's gap may differ much. It's probably about twice as large."}}, "starts_relaxed": {"by the learned potential": 34, "by DFT": 10}, "in_ωB97X-D3(BJ)": {"parts": [{"part": "Nb", "count": 1, "Hirshfeld_charge_e": 0.6, "Hirshfeld_spin": 1.95}, {"part": "O", "count": 1, "distances_Å": {"Nb–O": 1.69}, "Hirshfeld_charge_e": -0.43, "Hirshfeld_spin": 0.01}, {"part": "NH2", "count": 1, "distances_Å": {"Nb–N": 1.988}, "Hirshfeld_charge_e": -0.17, "Hirshfeld_spin": 0.05}], "angles_degrees": {"N–Nb–O": [115]}, "zero_point_energy_eV": 0.745, "harmonic_wavenumbers_cm⁻¹": "208 303 516 545 655 1033 1558 3552 3648", "atoms_Å": "Nb 0.000 0.000 0.000; O -0.726 -1.086 -1.071; N -1.156 0.637 1.486; H -2.164 0.557 1.488; H -0.844 0.825 2.431"}}, {"species": "NbO(NH2)⁺", "spin": "doublet", "⟨S²⟩_in_ωB97M-V": 0.76, "spins_relaxed": ["doublet", "quartet"], "starts_relaxed": {"by the learned potential": 20, "by DFT": 7}, "in_ωB97X-D3(BJ)": {"parts": [{"part": "Nb", "count": 1, "Hirshfeld_charge_e": 1.22, "Hirshfeld_spin": 1.0}, {"part": "O", "count": 1, "distances_Å": {"Nb–O": 1.648}, "Hirshfeld_charge_e": -0.27, "Hirshfeld_spin": -0.01}, {"part": "NH2", "count": 1, "distances_Å": {"Nb–N": 1.915}, "Hirshfeld_charge_e": 0.05, "Hirshfeld_spin": 0.01}], "angles_degrees": {"N–Nb–O": [105]}, "zero_point_energy_eV": 0.78, "harmonic_wavenumbers_cm⁻¹": "227 493 578 725 752 1124 1562 3519 3602", "atoms_Å": "Nb 0.000 0.000 0.000; O -1.027 -0.697 -1.084; N -1.132 0.776 1.335; H -2.144 0.704 1.275; H -0.883 1.297 2.173"}}, {"species": "NbO(NH2)⁻", "spin": "quartet", "⟨S²⟩_in_ωB97M-V": 3.76, "spins_relaxed": ["doublet", "quartet"], "electronic_energies_of_other_low_spins_over_this_one_eV": {"doublet": {"ωB97M-V": 0.06, "PBE0-D3(BJ)": 0.17, "r²SCAN-D4": 0.15, "B2GP-PLYP-D3(BJ)": 0.07, "note": "This is a mixture of spins (⟨S²⟩ is 1.06 in ωB97M-V), so the pure doublet's gap may differ much."}}, "starts_relaxed": {"by the learned potential": 32, "by DFT": 12}, "in_ωB97X-D3(BJ)": {"parts": [{"part": "Nb", "count": 1, "Hirshfeld_charge_e": -0.09, "Hirshfeld_spin": 2.94}, {"part": "O", "count": 1, "distances_Å": {"Nb–O": 1.734}, "Hirshfeld_charge_e": -0.57, "Hirshfeld_spin": 0.0}, {"part": "NH2", "count": 1, "distances_Å": {"Nb–N": 2.08}, "Hirshfeld_charge_e": -0.35, "Hirshfeld_spin": 0.07}], "angles_degrees": {"N–Nb–O": [127]}, "zero_point_energy_eV": 0.705, "harmonic_wavenumbers_cm⁻¹": "166 222 353 444 549 927 1547 3535 3637", "atoms_Å": "Nb 0.000 0.000 0.000; O -0.565 -0.844 -1.405; N -1.151 0.782 1.546; H -2.156 0.764 1.651; H -0.759 1.264 2.348"}}], "notes_on_the_results": {"doubts": ["ωB97M-V is 0.50 eV from CCSD(T) for e⁻ + NbO(NH2) → Nb(NH2)⁺ + O⁻ + e⁻ (and over 0.35 eV for 1 more threshold), so the main value is unsure.", "CCSD(T) is unsure, since its triples move it by 0.68 eV for e⁻ + NbO(NH2) → Nb(NH2) + O⁺ + 2 e⁻ (and over 0.6 eV for 2 more thresholds).", "The doublet of NbO(NH2)⁻ lies too close to its quartet to be sure of its spin.", "In the reference determinant of B2GP-PLYP-D3(BJ), Nb(NH2)⁻ is a mixture of spins (⟨S²⟩ is 4.11, against 3.75 for a pure quartet), which makes B2GP-PLYP-D3(BJ) less sure.", "In the reference determinant of B2GP-PLYP-D3(BJ), NbO⁻ is a mixture of spins (⟨S²⟩ is 2.24, against 2.00 for a pure triplet), which makes B2GP-PLYP-D3(BJ) less sure.", "In ωB97M-V, NbO(NH2)⁻ at the neutral's structure is a mixture of spins (⟨S²⟩ is 0.97, against 0.75 for a pure doublet), and no energy is corrected for that."]}, "run_times": ["search over shapes, conformers and spins, with the learned potential OrbMol-v2, 3 runs (2 to 5 atoms): 11 to 23 s each on 4 vCPUs (AMD EPYC).", "ωB97X-D3(BJ) relaxations of a neutral species, with its vibrations, and its single points in four functionals and with spin–orbit coupling, and its ions at that structure, its Hartree–Fock orbitals and its dipole in small fields, in PySCF, 5 runs (1 to 5 atoms): 36 to 604 s each on 4 vCPUs (AMD EPYC).", "CCSD(T) in a quadruple-zeta basis, in PySCF, 3 runs (5 atoms): 105 to 498 s each on 8 vCPUs (AMD EPYC).", "search over the ions' shapes, conformers and spins, with the learned potential OrbMol-v2, 3 runs (3 to 5 atoms): 16 to 33 s each on 4 vCPUs (AMD EPYC).", "ωB97X-D3(BJ) relaxations of a cation, with its vibrations, and its single points in four functionals and with spin–orbit coupling, in PySCF, 5 runs (1 to 5 atoms): 7 to 283 s each on 4 vCPUs (AMD EPYC).", "ωB97X-D3(BJ) relaxations of an anion, with its vibrations, and its single points in four functionals and with spin–orbit coupling, in PySCF, 5 runs (1 to 5 atoms): 10 to 662 s each on 4 vCPUs (AMD EPYC).", "CCSD(T) in a quadruple-zeta basis, in PySCF, 12 runs (1 to 4 atoms): 5 to 229 s each on 4 vCPUs (AMD EPYC)."]}